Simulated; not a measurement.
{"formula": "Sr2Pd4As3P", "space_group": "P-4m2", "property": "relaxed structure and formation energy", "method": {"name": "r²SCAN", "program": "dft", "known_error": "On compounds other than oxides and halides in our tests, it missed measured formation enthalpies by 0.06 eV per atom and volumes by 1.6% on average. Its competing phases and elements may have used any of our builds. Put on one zero, their energies agreed within 0.13 meV per atom in nine of ten, but about one magnetic run in fifty ended in another state."}, "notes": ["A learned potential took the relaxation's first steps, and DFT finished it. No distortion of lower symmetry was looked for, except any that an order of spins or orbitals brings, so the crystal may be unstable against one.", "The hull is built from a list of measured and predicted phases of these elements, in the same method. Most of those were relaxed by a learned potential and then loosely by DFT, which in a few left the potential's cell as it was.", "In our tests the cohesive energies of 22 transition metals missed by 0.4 eV per atom on average, and a compound carries its elements' errors in proportion.", "The states at the Fermi level are averaged over about 0.1 eV.", "A label such as Pd1 counts that element's sites, in the structure's order.", "Our list of phases has no other structure of this formula, so none was compared."], "structure": {"cell": {"a": 4.429, "c": 9.977}, "sites": [["Sr", "2g", 0, 0.5, 0.255], ["Pd", "1a", 0, 0, 0], ["Pd", "1b", 0.5, 0.5, 0], ["Pd", "2g", 0, 0.5, 0.613], ["As", "1c", 0.5, 0.5, 0.5], ["As", "2g", 0, 0.5, 0.8671], ["P", "1d", 0, 0, 0.5]], "relaxed_in": "r²SCAN", "before_relaxation": {"source": "a calculated one from the Alexandria database", "space_group": "P-4m2", "cell": {"a": 4.46, "c": 10.03}, "sites": [["Sr", "2g", 0, 0.5, 0.2544], ["Pd", "1a", 0, 0, 0], ["Pd", "1b", 0.5, 0.5, 0], ["Pd", "2g", 0, 0.5, 0.6141], ["As", "1c", 0.5, 0.5, 0.5], ["As", "2g", 0, 0.5, 0.8671], ["P", "1d", 0, 0, 0.5]]}}, "values": {"formation_energy_eV_per_atom": -0.832, "energy_above_hull_meV_per_atom": 30, "cohesive_energy_eV_per_atom": 4.03, "band_gap_eV": 0.0, "states_at_fermi_level_per_eV_per_atom": 0.49, "unenhanced_sommerfeld_coefficient_mJ_per_K2_per_mol_of_atoms": 1.15, "density_g_per_cm3": 7.27, "volume_Å3_per_atom": 19.57, "magnetic_order": "none", "dimensions_of_bonding": 3, "is_polar": false, "nearest_neighbours_Å": {"Pd–As": 2.48, "Pd–P": 2.48, "Sr–As": 3.3}, "neighbours": {"Sr": "6 As (2 at 3.30 and 4 at 3.36 Å), 2 P at 3.30 Å and 8 Pd (4 at 3.37 and 4 at 3.40 Å) [1 more As at 3.87 Å]", "Pd1 and Pd2": "4 As at 2.58 Å and 4 Pd at 3.13 Å [PdAs₄ tetrahedron, angles 105 to 118°]", "Pd3": "3 As (2 at 2.48 and 1 at 2.54 Å) and 2 P at 2.48 Å [distorted PdAs₃P₂ square pyramid]", "As1": "4 Pd at 2.48 Å and 4 Sr at 3.30 Å", "As2": "5 Pd (1 at 2.54 and 4 at 2.58 Å) and 4 Sr at 3.36 Å", "P": "4 Pd at 2.48 Å and 4 Sr at 3.30 Å"}, "lowest_mixture_of_other_formulas": [{"formula": "Sr2Pd3As3", "space_group": "Immm", "share_of_atoms": 0.686, "formation_energy_eV_per_atom": -0.951, "structure_is_by_analogy": true}, {"formula": "SrPd4P2", "space_group": "Pnma", "share_of_atoms": 0.15, "formation_energy_eV_per_atom": -0.808, "structure_is_by_analogy": true}, {"formula": "PdP2", "space_group": "C2/c", "share_of_atoms": 0.086, "formation_energy_eV_per_atom": -0.497, "structure_is_from": "the Materials Project"}, {"formula": "SrPd4As6", "space_group": "C2/c", "share_of_atoms": 0.079, "formation_energy_eV_per_atom": -0.581, "structure_is_by_analogy": true}], "energy_above_that_mixture_meV_per_atom": 30}, "notes_on_the_results": {"notes": ["Through its 6 As and 2 P, Sr shares faces with 4 Sr and 5 Pd, edges with 4 Sr and 4 Pd, and corners with 4 Sr and 12 Pd. Through their 4 As, Pd1 and Pd2 each share edges with 4 Sr and 4 Pd, and corners with 8 Sr and 8 Pd (Pd–As–Pd 118 to 121°). Through its 3 As and 2 P, Pd3 shares faces with 5 Sr, edges with 4 Pd, and corners with 4 Sr and 8 Pd (Pd–As/P–Pd 121 to 126°).", "The formation energy is relative to fcc Sr (ferromagnetic in r²SCAN, unlike the real metal; the moments lower that metal by about 8 meV per Sr atom), fcc Pd (ferromagnetic in r²SCAN, unlike the real metal; the moments lower that metal by about 10 meV per Pd atom), black As (not its usual form) and black P (measured enthalpies usually start from red P or else from white P, which lies higher).", "No lower state came from starting with parallel or opposed spins."]}, "run_times": {"relaxation_and_ground_state": ["The learned potential PET-MAD, first guess at the structure, which DFT may not use (10 atoms): 13 s on 4 vCPUs (Intel Xeon).", "r²SCAN single point, 9 runs (10 atoms): from 11 s (196 k-points, light settings) to 47 s (192 k-points, spin-polarised, light settings) on 4 vCPUs (AMD EPYC), summing to 3.6 min.", "r²SCAN single point, 3 runs (20 atoms, spin-polarised, light settings): from 20 s (98 k-points) to 36 s (128 k-points) on 16 vCPUs (AMD EPYC), summing to 80 s.", "r²SCAN relaxation (10 atoms, 196 k-points, 5 steps): 41 s on 4 vCPUs (AMD EPYC).", "r²SCAN single point with band energies (10 atoms, 256 k-points, bands at 115 k-points): 15 s on 16 vCPUs (AMD EPYC).", "Together these used 43 vCPU-minutes."]}}